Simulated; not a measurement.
{"formula": "BeSeO3·H2O", "space_group": "P2_12_12_1", "property": "orbital make-up of the electronic states", "method": {"name": "r²SCAN, with Löwdin's projections of the states", "program": "our DFT code", "known_error": "In our tests on 61 crystals, our DFT code and VASP agreed within 0.05 eV on a centre and 1 point on a share nine times in ten, but another choice of orbitals often changes a share by 10 to 60% of itself, and typically moves a centre by 0.1 eV, or by 0.3 for an early metal's d and 0.7 for a metal's p."}, "notes": ["Our DFT code projects the states on free atoms' orbitals, made orthogonal by Löwdin's method, and our own script averages over energy, so counts and shares are approximate.", "A shell's centre is the mean energy of the middle 80% of its filled states, over all its element's atoms, and its marks are the means around their 10% and 90% points. Its count includes its share of the bonds, so a formally empty shell has one too.", "What a shell has below the lowest energy that is counted, as in the 2s bands of N, O and F, is left out, so its count can be short.", "Energies are from the valence-band top, and states are counted down to −12 eV. A shell may have gaps between its marks, so its centre is a mean and needn't be a level. Weight in a distant band can pull a mark far out, and the centre too.", "The shares of the highest filled and the lowest empty state are means over any states that are degenerate with them. Those within 0.3 eV can differ, since a flatter band nearby can outweigh that state.", "The rest of the states lies in shells that aren't named, such as most elements' outer s, or in no orbital, as between the atoms.", "These states are calculated without spin–orbit coupling, which would split Se 4p.", "The remaining notes are on the crystal's structure and ground state.", "The gap in r²SCAN is typically 20 to 30% too narrow, by our tests."], "values": {"filled_shells": {"H 1s": {"electrons_per_atom": 0.4, "centre_eV": -7.19, "lower_mark_eV": -7.8, "upper_mark_eV": -4.5}, "Se 4p": {"electrons_per_atom": 2.1, "centre_eV": -4.55, "lower_mark_eV": -6.3, "upper_mark_eV": -0.8}, "O 2p": {"electrons_per_atom": 4.9, "centre_eV": -3.0, "lower_mark_eV": -7.0, "upper_mark_eV": -0.6}}, "shares_within_0.3_eV_of_the_valence_band_top_percent": {"O 2p": 77, "Se 4p": 12, "the rest": 11}, "shares_within_0.3_eV_of_the_conduction_band_bottom_percent": {"Se 4p": 54, "O 2p": 22, "H 1s": 1, "the rest": 22}, "shares_of_the_highest_filled_state_percent": {"O 2p": 81, "Se 4p": 10, "the rest": 9}, "shares_of_the_lowest_empty_state_percent": {"Se 4p": 56, "O 2p": 22, "H 1s": 1, "the rest": 21}}, "structure": {"cell": {"a": 5.593, "b": 7.524, "c": 7.819}, "sites": [["Be", "4a", 0.114, 0.2383, 0.2323], ["H", "4a", 0.1325, 0.5918, 0.5588], ["H", "4a", 0.2269, 0.5381, 0.1845], ["Se", "4a", 0.2077, 0.0842, 0.5764], ["O", "4a", 0.091, 0.0874, 0.0836], ["O", "4a", 0.1614, 0.767, 0.2117], ["O", "4a", 0.21, 0.8302, 0.8841], ["O", "4a", 0.2336, 0.4152, 0.142]], "relaxed_in": "r²SCAN", "starting_structure": "a calculated one from the Materials Project"}, "ground_state": {"method": "r²SCAN", "program": "our DFT code", "energy_above_hull_meV_per_atom": 0, "magnetic_order": "none"}, "run_times": {"this_property": ["Our DFT code, r²SCAN single point with density of states (32 atoms, 80 k-points, 560-point k-mesh for the density of states): 62 s on 16 vCPUs (AMD EPYC)."]}}